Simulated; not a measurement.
{"formula": "CaI2", "space_group": "P-3m1", "property": "an insulator's optical gap, which is its quasiparticle gap less the exciton's binding", "method": {"name": "G₀W₀ with the Bethe–Salpeter equation, starting from the crystal as relaxed in r²SCAN+rVV10", "program": "dft", "as_run": ["Optical gap by G₀W₀ and the Bethe–Salpeter equation, in the DFT code, from r²SCAN's states on its structure from r²SCAN+rVV10. Spin–orbit coupling, phonons and the ions' screening are left out."], "by_quantity": ["optical gap: G₀W₀ and the Bethe–Salpeter equation, for the lowest exciton, which may be dark or indirect; estimated for the indirect exciton, with the direct one at 5.93 eV"], "in_general": "The lowest singlet exciton's binding energy is taken off G₀W₀'s gap from r²SCAN, which copper can make 1 eV too low. Spin–orbit coupling, phonons and the ions' screening are left out. The result missed 45 measured optical gaps above 3 eV by 0.4 eV on average, against HSE06's 0.8. It was 0.3 eV too high in d⁰ and f⁰ oxides under 5 eV, probably partly because our basis is incomplete, and averaged 0.3 too low above 5 eV. The DFT code calculates the quasiparticle levels and solves the equation. Our own scripts extrapolate both in k-points and basis, subtract the binding from the gap, and use the Wannier–Mott formula for an exciton that is too wide.", "caveats": ["No parameter was fitted to measurement, but r²SCAN is G₀W₀'s usual start here because it came nearest to measured gaps in tests, which may have included this crystal."]}, "notes": ["Optical gap by G₀W₀ and the Bethe–Salpeter equation, in the DFT code, from r²SCAN's states on its structure from r²SCAN+rVV10. Spin–orbit coupling, phonons and the ions' screening are left out."], "values": {"optical_gap_by_G₀W₀_and_the_Bethe–Salpeter_equation_in_eV": "5.38 (estimated for the indirect exciton, with the direct one at 5.93 eV)", "energy_of_the_lowest_direct_exciton_by_G₀W₀_and_the_Bethe–Salpeter_equation_in_eV": 5.93, "excess_of_the_least_direct_gap_over_the_band_gap_by_G₀W₀_before_the_exciton_in_eV": 0.55, "binding_energy_of_the_exciton_that_the_optical_gap_counts_in_eV": 0.72, "band_gap_by_G₀W₀_before_the_exciton_in_eV": 6.1, "is_found_to_have_a_dark_or_weak_lowest_exciton_with_no_bright_line_within_0.4_eV_(counted_as_no_if_its_brightness_isn't_calculated)": false}, "structure": {"cell": {"a": 4.468, "c": 6.975}, "sites": [["Ca", "1a", 0, 0, 0], ["I", "2d", "1/3", "2/3", 0.254]], "relaxed_in": "r²SCAN+rVV10", "starting_structure": "a calculated one from the Materials Project"}, "notes_on_the_results": {"notes": ["Band gap by G₀W₀: 6.10 eV, indirect, from Γ to M. The least direct gap is 6.65 eV, at Γ.", "On r²SCAN's bands, all moved by one shift, the equation binds the lowest singlet exciton by 0.97 eV below the least direct gap, with an electronic permittivity of 3.18 in the random-phase approximation, after numerical corrections to the 0.97 and 0.95 eV that meshes of 100 and 196 k-points give. On G₀W₀'s own levels, by a run on a coarse mesh, that becomes 0.72 eV.", "The lowest singlet (2 states alike) is bright.", "Optical gap: 5.38 eV, with a numerical error of about 0.10 eV. That is an estimate of the indirect exciton's energy. Only the direct exciton is calculated, which lies at 5.93 eV, and the indirect one is taken to be bound as strongly. A compact exciton gains less from an indirect gap, so the real edge may lie somewhat higher. Light makes an indirect exciton only with a phonon, so absorption begins weakly.", "Spin–orbit coupling narrows r²SCAN's gap by 0.28 eV, which isn't included."], "on_the_method": {"caveats": ["Optical gap: 5.38 eV, with a numerical error of about 0.10 eV. That is an estimate of the indirect exciton's energy."], "uncertainty_of_the_calculation": {"optical gap": "0.1 eV"}}}, "run_times": {"this_calculation": ["G₀W₀@r²SCAN quasiparticle energies with their ground state, 6 runs (3 atoms): from 8 s (2×2×2 k-mesh, 296 bands, 100 eV screening cutoff) to 29 s (2×2×2 k-mesh, 1,170 bands, 260 eV screening cutoff) on 4 vCPUs (Intel Xeon), summing to 90 s.", "r²SCAN+rVV10 single point with band energies (3 atoms, 100 k-points, bands at 9 k-points): 6 s on 4 vCPUs (AMD EPYC).", "r²SCAN single point, 2 runs (3 atoms): 6 s (100 k-points) and 8 s (450 k-points) on 4 vCPUs (Intel Xeon).", "r²SCAN single point with band energies, 6 runs (3 atoms): from 6 s (100 k-points, bands at 1 k-point) to 11 s (450 k-points, bands at 53 k-points) on 4 vCPUs, summing to 50 s.", "r²SCAN DFPT permittivity and Born charges with their ground state (3 atoms, 144 k-points, 144-point k-mesh for the field's response in a reduced basis, 600-point k-mesh for the sum of the electric susceptibility): 90 s on 4 vCPUs (Intel Xeon).", "BSE@r²SCAN singlet and triplet excitons with their ground state and RPA screening, 5 runs (3 atoms): from 7 s (75 k-points, 6 valence and 7 conduction bands, 97 empty bands in the screening, 50 eV screening cutoff) to 26 s (196 k-points, 6 valence and 7 conduction bands, 97 empty bands in the screening, 50 eV screening cutoff) on 16 vCPUs, summing to 75 s.", "BSE@G₀W₀@r²SCAN singlet exciton with its quasiparticle energies and ground state (3 atoms, 100 k-points, 6 valence and 7 conduction bands, 274 empty bands in the screening, 100 eV screening cutoff): 1.9 min on 16 vCPUs (Intel Xeon).", "r²SCAN+SOC single point with band energies (3 atoms, 100 k-points, with a search for the band edges over many further k-points): 4 s on 16 vCPUs (AMD EPYC).", "Together these used 67 vCPU-minutes."]}}